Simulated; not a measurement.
{"formula": "Cu4As", "space_group": "I4/m", "property": "plasma frequency and Fermi velocity", "method": {"name": "r²SCAN", "program": "The DFT code and BoltzTraP2 26.3.1", "known_error": "In our tests on 28 metals, its plasma frequencies missed the measured ones by 13% in the median and were mostly too high, most of all in the magnets Fe and FeSn, at 1.7 and 2.6 times the measured."}, "notes": ["BoltzTraP2 interpolated the bands from 1272 irreducible k-points. The sums over the Fermi surface are at 300 K, without spin–orbit coupling. The plasma frequency is Drude's, unscreened. All electrons are taken to have one mean free path λ, which isn't calculated. Correlations that make electrons heavier are left out."], "caution": "The crystal's structure or ground state is in some doubt; see the notes after the results.", "structure": {"cell": {"a": 5.833, "c": 3.677}, "sites": [["Cu", "8h", 0.1921, 0.3962, 0], ["As", "2a", 0, 0, 0]], "relaxed_in": "r²SCAN", "starting_structure": "a calculated one from the Alexandria database"}, "values": {"plasma_frequency_eV": 6.08, "rms_fermi_velocity_1e5_m_per_s": 7.63, "resistivity_times_mean_free_path_1e-16_ohm_m2": 10.7, "lowest_plasma_frequency_eV": 5.45, "highest_plasma_frequency_eV": 6.37, "resistivity_times_mean_free_path_along_best_axis_1e-16_ohm_m2": 10.1, "resistivity_times_mean_free_path_along_worst_axis_1e-16_ohm_m2": 12.3}, "ground_state": {"method": "r²SCAN", "program": "dft", "energy_above_hull_meV_per_atom": 62, "magnetic_order": "none"}, "notes_on_the_results": {"notes": ["The plasma frequency is 6.37 eV in the ab plane and 5.45 along c, with a root mean square of 6.08. On their own k-mesh, these sums have 0.30 states per eV and atom at the Fermi level.", "The resistivity times λ is 10.1 × 10⁻¹⁶ Ω m² in the ab plane and 12.3 along c, with a harmonic mean of 10.7.", "The remaining notes are on the crystal's structure and ground state.", "Learned potentials relaxed some other structures of this formula and put them higher, and DFT didn't calculate them, so one may still be lower."]}, "run_times": {"this_property": ["r²SCAN single point with band energies, 4 runs (5 atoms, 768 k-points): from 16 s (bands at 168 k-points) to 21 s (bands at 320 k-points) on 4 vCPUs (AMD EPYC), summing to 71 s.", "r²SCAN single point with band energies (5 atoms, 768 k-points, bands at 1,272 k-points): 13 s on 16 vCPUs (AMD EPYC).", "BoltzTraP2, band interpolation and Boltzmann transport, 3 runs (5 atoms, 3 bands): from 7 s (414 irreducible k-points) to 13 s (1,272 irreducible k-points) on 4 vCPUs (AMD EPYC), summing to 28 s.", "Together these used 10 vCPU-minutes."]}}